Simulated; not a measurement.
{"formula": "Y3NiAlS7", "space_group": "P6_3", "property": "dielectric response", "method": {"name": "r²SCAN finite displacements for the vibrations and the Born charges, by forces and Berry phases, and HSE06 perturbation theory for the electronic permittivity, at 0 K, in its magnetic order", "program": "dft", "known_error": "In our tests of this method on magnetic insulators in which HSE06 gave a value, most of them with a U, the electronic permittivity was typically 5% from the measured one (12 crystals, whose mean errors reached 10%), and the static one typically 7% (15, many measured at room temperature, whose mean errors reached 21%)."}, "notes": ["The indices and the reflectance, at normal incidence, hold well below the gap and above the vibrations, and the polarisability is by Clausius and Mossotti's relation. A single permittivity is a mean over directions, and the single index and the reflectance follow from the mean electronic permittivity. The principal indices are listed lowest first, and the birefringence is their spread.", "Tensors have x along a and y in the plane of a and b, and a Born tensor is that of the atom at its site's listed position, with a row for each direction of the field. An element's sites are numbered in the structure's order.", "The listed frequencies are harmonic, at Γ and transverse, with each degenerate set given once. Stability away from Γ wasn't calculated.", "The static permittivity is for a cell that keeps its shape, so it leaves out any part from a piezoelectric strain.", "The remaining notes are on the crystal's structure and ground state.", "r²SCAN can choose the wrong magnetic order, or give one to a crystal that really has none."], "caution": "Some of these results are doubtful; see the notes after them.", "values": {"static_permittivity": 14.7, "electronic_permittivity": 6.32, "ionic_permittivity": 8.35, "refractive_index": 2.51, "principal_refractive_indices": [2.5, 2.5, 2.54], "birefringence": 0.04, "reflectance_below_the_gap": 0.186, "electronic_polarisability_Å3_per_formula_unit": 37.3, "static_permittivity_tensor": [[14.7, 0, 0], [0, 14.7, 0], [0, 0, 14.7]], "electronic_permittivity_tensor": [[6.25, 0, 0], [0, 6.25, 0], [0, 0, 6.45]], "born_charges_e": [{"site": "Y", "mean": 4.01, "tensor": [[3.39, -0.19, 0.17], [-0.09, 4.94, 0.55], [0.17, 0.03, 3.7]]}, {"site": "Ni", "mean": 1.4, "tensor": [[0.93, -0.03, 0], [0.03, 0.93, 0], [0, 0, 2.35]]}, {"site": "Al", "mean": 2.61, "tensor": [[2.41, 0.04, 0], [-0.04, 2.41, 0], [0, 0, 3.0]]}, {"site": "S1", "mean": -2.35, "tensor": [[-2.22, 0, 0], [0, -2.22, 0], [0, 0, -2.61]]}, {"site": "S2", "mean": -2.32, "tensor": [[-2.48, 0.27, 0.23], [0.28, -2.42, -0.1], [0.34, -0.1, -2.05]]}, {"site": "S3", "mean": -2.25, "tensor": [[-2.27, -0.03, 0.14], [-0.13, -1.92, -0.55], [0.04, -0.27, -2.57]]}], "infrared_active_frequencies_cm-1": [62, 101, 103, 114, 132, 161, 170, 189, 194, 208, 215, 217, 234, 241, 248, 271, 276, 296, 297, 366, 446, 482], "permittivity_that_each_adds": [0.0, 0.07, 0.06, 0.69, 0.15, 1.39, 0.02, 1.59, 0.16, 0.08, 0.45, 1.88, 0.32, 0.05, 0.0, 0.07, 0.8, 0.16, 0.0, 0.02, 0.25, 0.15], "other_optical_frequencies_cm-1": [89, 92, 112, 113, 122, 142, 155, 156, 168, 179, 198, 213, 228, 235, 246, 253, 259, 264, 280, 292, 305, 370, 461, 487], "highest_polar_longitudinal_frequency_cm-1": 503}, "structure": {"cell": {"a": 9.578, "c": 6.148}, "sites": [["Y", "6c", 0.1545, 0.3769, 0], ["Ni", "2a", 0, 0, 0.3337], ["Al", "2b", "1/3", "2/3", 0.4258], ["S", "2b", "1/3", "2/3", 0.7883], ["S", "6c", 0.0907, 0.5694, 0.2717], ["S", "6c", 0.1003, 0.2314, 0.5945]], "relaxed_in": "r²SCAN", "starting_structure": "a calculated one from the Materials Project"}, "ground_state": {"method": "r²SCAN", "program": "dft", "energy_above_hull_meV_per_atom": 4, "magnetic_order": "antiferromagnetic"}, "notes_on_the_results": {"notes": ["Perturbation theory here doesn't take r²SCAN with spin, so the electronic permittivity is HSE06's, on the same structure. The field's k-mesh was a little too coarse. So HSE06's response is corrected by half of the change that PBEsol+U shows from that mesh to a converged one, since HSE06's electronic permittivity changed by about that share in our tests. Uncorrected, the mean electronic permittivity is 6.21.", "Of the 8.35 that the ions add to the mean permittivity, 1.88 comes from the vibration at 217 cm⁻¹ (kinetic energy 76% S, 12% Ni and 10% Y), 1.59 from that at 189 cm⁻¹ (46% Y and 45% S) and 1.39 from that at 161 cm⁻¹ (43% S, 42% Y and 14% Al). The lowest vibration that adds 0.1 or more is at 114 cm⁻¹ (46% Y, 38% Ni and 16% S), and adds 0.69. The polar vibrations' mean frequency, weighted by what each adds and taken over inverse squares, is 184 cm⁻¹.", "The lowest optical vibration's kinetic energy is 81% Y and 18% S, and the highest one's 62% Al and 38% S.", "For comparison, the crystal was relaxed again and calculated wholly in PBEsol, with a U of 6.2 eV on Ni. Its volume there is 3.5% smaller. That gives a mean electronic permittivity of 7.77 and a static one of 15.9, with the lowest vibration at 60 cm⁻¹. That relaxation, and any run in PBEsol with phonons or Berry phases, count in this record's times, but not in its values.", "The remaining notes are on the crystal's structure and ground state.", "Without a U, the gap in r²SCAN of a compound with moments on an open d shell can be several times too narrow."]}, "run_times": {"this_property": ["r²SCAN finite-difference Γ-point phonons with their ground state (24 atoms, 45 k-points, spin-polarised): 31 min on 16 vCPUs (AMD EPYC).", "r²SCAN single point with Berry-phase polarisation, 25 runs (24 atoms, 45 k-points, spin-polarised): 1.7 to 3.5 min each on 16 vCPUs (AMD EPYC), summing to 62 min.", "HSE06 single point (24 atoms, 12 k-points, spin-polarised): 65 s on 16 vCPUs (AMD EPYC).", "HSE06 DFPT permittivity and Born charges with their ground state (24 atoms, 12 k-points, spin-polarised): 31 min on 32 vCPUs (AMD EPYC).", "PBEsol+U single point (24 atoms, 36 k-points, spin-polarised): 40 s on 4 vCPUs (AMD EPYC).", "PBEsol+U single point, 2 runs (24 atoms, 96 k-points, spin-polarised): 23 to 26 s each on 16 vCPUs (AMD EPYC).", "PBEsol+U single point with band energies, 4 runs (24 atoms, 96 k-points, spin-polarised): from 32 s (bands at 41 k-points) to 52 s (bands at 60 k-points) on 16 vCPUs (AMD EPYC), summing to 3.0 min.", "PBEsol+U DFPT permittivity and Born charges with their ground state, 2 runs (24 atoms, spin-polarised): 2.0 min (12 k-points) and 8.2 min (45 k-points, 96-point k-mesh for the field's response in a reduced basis) on 16 vCPUs (AMD EPYC).", "PBEsol+U relaxation (24 atoms, 36 k-points, spin-polarised, 7 steps): 27 s on 16 vCPUs (AMD EPYC).", "PBEsol+U DFPT Γ-point phonons, permittivity and Born charges with their ground state (24 atoms, 45 k-points, 288-point k-mesh for the field's response in a reduced basis, spin-polarised): 34 min on 32 vCPUs (AMD EPYC).", "Together these used 63 vCPU-hours."]}}